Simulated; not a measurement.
{"step": "SiH2Cl2* → SiH2Cl* + Cl*", "covered_by": "F*, 16 in the cell, or 10.1 a nm²", "face": "MnP-type RhSi(011)", "about": "Part of a network of reactions for the thermal atomic layer deposition of RhSi on itself. The slab was cut from the crystal at rev-vdW-DF2's lattice (a = 5.570, b = 3.107, c = 6.393 Å), and is 7.0 Å thick, with its lowest 50% of atoms held and Si outermost. In rev-vdW-DF2 it had the lowest surface energy of 38 endings of 9 low-index faces that aren't polar, each in its smallest cell, at chemical potentials midway between those of the film's equilibria with its two neighbouring solids. In rev-vdW-DF2's tests of this slab with Cl, CO and an adatom, a finer k-mesh than the energies' moved an energy of adsorption by up to 0.02 eV (1.2%), and more held layers by 0.05 eV (3.8%), where the percentages are of those energies' mean size. The film is taken to be this form of the crystal, though it may grow in another, or be amorphous.", "method": "Plane-wave PAW DFT in our DFT code. rev-vdW-DF2 made the structures and vibrations, from starts that learned potentials proposed, and r²SCAN+rVV10, optB88-vdW and RPBE are single points on those structures. optB88-vdW is close kin to rev-vdW-DF2, so their agreement shows little. RPBE has no dispersion, so it binds large fragments too weakly, to the slab and to each other. A star marks what is adsorbed. Energies are electronic, with no zero-point energy unless they say so. PET-MAD ran with D3 dispersion. The slab is Rh48Si48, with its lowest 48 atoms held, in a cell of 1.58 nm² by 25 Å, with a dipole correction. Its k-mesh is 2×2 shifted for structures and 2×2 shifted for energies, which are extrapolated from a Gaussian smearing of 0.2 eV. Each energy had a search for lower electronic states. rev-vdW-DF2's also tested for a magnet, and the other methods have spin only where it found one. In a bond or a structure the slab's atoms are marked (s) and the layer's (l), and z is from the slab's highest atom under the layer alone. Atoms count as bonded within 1.22 times the sum of their covalent radii plus 0.1 Å, and hollows of different stacking aren't told apart. Wavenumbers are with the slab held still, so by the reduced mass the stretch of a bond to one of its atoms is too low, by up to about half where that atom is much the lighter. The layer is held still too, so the stretch of a heavy atom's bond to one of its light atoms can be several times too low. The layer's copies are spectators, and whatever the equation names is added to them. Every structure has that same count, which stay whole on the slab but are arranged anew, and its energy is taken against the layer alone, as its own search arranged it, which needn't be the lowest way. What is added can squeeze the spectators into the rest of a small cell, which can cost more than on a wide face at this coverage. Only a metal atom that is added, bare or in a complex, may bond to spectators, and not if one of its ligands is their like. Any other bond to one counts as another species, and so as another step. Whether such a layer would form, or last at a process's temperature, isn't tested here. Each reactant and product is at its lowest found, in a cell of its own with the whole layer. But SiH2Cl2* was sought by landing the free molecule, so a lower form may lie behind a barrier. A path may pass through such a form, and the values still count from the given one.", "the_layer_alone_in_rev-vdW-DF2": {"copies_by_their_bonds": {"F to 1 Si": 13, "F to 1 Rh and 1 Si": 3}, "it_rebuilds_the_face": "It moves atoms of the slab by up to about 1.8 Å."}, "search": "The learned potential PET-MAD began 36 scans and 80 guesses with the bonds half made, tried tops in 64 further arrangements of the spectators, and refined the lowest. DFT tried 2 of its lowest paths, and a lower one may exist. Moves between sites, of the spectators too, are taken to be faster than the step.", "known_errors": ["Against 15 barriers of small molecules on Ru, Rh, Ir and NiAl, derived from measurements (three are those of functionals that match molecular beams, one of them RPBE), the mean absolute error was 0.41 eV (46% of the mean size) in rev-vdW-DF2, 0.50 (55%) in r²SCAN+rVV10, 0.35 (39%) in optB88-vdW and 0.16 (18%) in RPBE. On average rev-vdW-DF2 put the 7 from the gas 0.56 eV (77%) too low, the 5 splittings on the surface 0.29 eV (31%) too low and the 3 recombinations 0.28 eV (22%) too high. In rev-vdW-DF2, 29 differences between them of over 0.2 eV (0.87 on average) were 58% off, and 86% had the right sign. So rev-vdW-DF2 missed our pass mark (0.2 eV and 25%, with differences under 50% off and 85% right in sign). RPBE met it. Trends between faces are barely tested. No measured case had a halogen, a precursor or a large ligand, or was on Mo or a silicide.", "That check is of clean faces. Among spectators only two values were checked, water's binding among O on Ru and CO's barrier to burning among O on Rh (with 0.44 of a layer, against the measured 0.5), and the mean absolute error was 0.18 eV (20% of the mean size) in rev-vdW-DF2, 0.33 (37%) in r²SCAN+rVV10, 0.18 (21%) in optB88-vdW and 0.27 (30%) in RPBE. These are too few for a pass.", "A lower arrangement may exist. A fragment that is no step's reactant has seldom had such a start.", "Of 161 random states and tops on covered faces, a search twice as long from another seed found one lower by over 0.1 eV for 29 (18%), by 1.12 eV at most, and only a higher one for 25. It found one for 1 of the 2 that had none.", "In 14 random cases with no spin in the narrower cells, VASP's r²SCAN+rVV10 gave the saddles' heights over their two ends within 0.008 eV of this program's on average (1.0% of their mean size), and 0.04 eV at worst."], "outcome": "On the lowest proposed path DFT couldn't converge this step's saddle, so the barrier is only an estimate, which may be too high or too low. The top is no stationary point: DFT relaxed it with its reacting coordinates held where PET-MAD's path was highest, and with springs on any other bond within the adsorbate that was about to part. ", "reaction_energy_eV": {"covered": {"r²SCAN+rVV10": -1.07, "optB88-vdW": -0.66, "RPBE": -0.08, "signs": "agree"}, "clean": {"rev-vdW-DF2": -1.46, "r²SCAN+rVV10": -1.58, "optB88-vdW": -1.33, "RPBE": -1.24}}, "in_rev-vdW-DF2": {"apart": {"SiH2Cl2*": "no bond to the slab", "Cl*": "Cl to 2 Rh and 1 Si", "SiH2Cl*": "Si to 2 Rh; H to 1 Rh"}, "at_the_top": {"bonds_to_the_slab_Å": {"Cl1–Rh(s)": [2.43, 2.51], "Si2–Rh(s)": [2.28, 2.36], "H3–Rh(s)": [2.0], "H4–Rh(s)": [1.68]}, "own_bonds_Å": {"Si2–H3": 1.64, "Si2–H4": 1.77, "Si2–Cl5": 2.02}, "bader_charge_e": 0.2, "bader_charges_e": {"Cl1": -0.38, "Si2": 1.92, "H3": -0.4, "H4": -0.28, "Cl5": -0.65}, "work_function_eV": {"the_layer_alone": 6.77, "with_it": 6.46}, "wavenumbers_cm-1": "441i 49 68 97 158 174 246 272 321 412 606 625 820 1385 1689", "to_the_nearest_spectators_Å": ["H4–F(l) 2.67", "H3–F(l) 2.81", "H3–F(l) 2.84"], "structure_Å": "Cl1 0.00 0.00 0.11; Si2 1.85 2.64 0.19; H3 3.22 3.52 -0.05; H4 0.14 3.07 0.05; Cl5 1.79 2.29 2.17; Rh(s) -1.14 0.76 -2.00; Rh(s) 1.02 -1.02 -1.85; Rh(s) 3.15 2.31 -1.65; Rh(s) 0.44 3.32 -1.58; F(l) -2.18 4.37 -0.04; F(l) 4.12 6.11 0.52; F(l) 5.77 2.44 0.59"}}, "notes": ["The clean face's top is no saddle.", "Where a top lies below the reactants or the products, the barrier is only the rise to the higher of those.", "In RPBE the reactant lies above the free molecule at this structure, so barriers and rates from that state mean little there."], "doubts": ["The barrier to getting through the layer from the gas has no estimate here, and may be what limits this step.", "Some of these results are doubtful; see the notes after them."], "notes_on_the_results": {"doubts": ["SiH2Cl2*, with the layer, moves an atom of the slab by about 1.7 Å, so it doesn't simply lie on the face as that was cut.", "In rev-vdW-DF2 2 of 5 starts of SiH2Cl2* on the clean face didn't stay as they were. The lowest of those became SiHCl* + Cl* + H*, 1.36 eV below the given state, which may be short-lived.", "Cl*, with the layer, moves an atom of the slab by about 2.09 Å, so it doesn't simply lie on the face as that was cut.", "In rev-vdW-DF2 1 of 5 starts of Cl* didn't stay as they were. The lowest of those moved an atom of the surface by 2.4 Å, 0.10 eV below the given state, which may be short-lived.", "SiH2Cl*, with the layer, moves an atom of the slab by about 1.8 Å, so it doesn't simply lie on the face as that was cut.", "In rev-vdW-DF2 1 of 5 starts of SiH2Cl* didn't stay as they were. The lowest of those became SiHCl* + H*, 0.34 eV below the given state, which may be short-lived.", "In rev-vdW-DF2 1 of 5 starts of SiH2Cl* on the clean face didn't stay as they were. The lowest of those became SiH2* + Cl*, 0.11 eV below the given state, which may be short-lived.", "The top, with the layer, moves an atom of the slab by about 1.74 Å, so it doesn't simply lie on the face as that was cut."]}, "run_times": ["a search for a fragment's layers with the learned potential PET-MAD (128 atoms): 7,575 s on 16 vCPUs (AMD EPYC).", "anneals by molecular dynamics, and relaxations with a learned potential, and not DFT (112 atoms): 118 s on one shared H100.", "relaxations with a learned potential, and not DFT (112 atoms): 3 s on one shared H100.", "rev-vdW-DF2 relaxation of a slab in our DFT code, 5 runs (112 atoms): 119 to 319 s each on 16 vCPUs (AMD EPYC, Intel Xeon).", "rev-vdW-DF2 single point on a slab in our DFT code, with a search for lower electronic states, 6 runs (112 to 117 atoms): 35 to 1,161 s each on 16 vCPUs (AMD EPYC, Intel Xeon).", "a search for a fragment's poses with the learned potential PET-MAD (101 atoms): 708 s on 16 vCPUs (AMD EPYC).", "a search for a step's saddles with the learned potential PET-MAD, 2 runs (101 to 117 atoms): 3,373 to 4,053 s each on 16 vCPUs (Intel Xeon).", "a search for a fragment's poses among spectators with the learned potential PET-MAD (117 atoms): 940 s on 16 vCPUs (Intel Xeon).", "rev-vdW-DF2 search for a saddle and its ends in our DFT code, with the learned potential PET-MAD choosing the steps (117 atoms): 16,567 s on 16 vCPUs (Intel Xeon).", "r²SCAN+rVV10 single point on a slab in our DFT code, with a search for lower electronic states, 3 runs (112 to 117 atoms): 129 to 225 s each on 16 vCPUs (AMD EPYC, Intel Xeon).", "optB88-vdW single point on a slab in our DFT code, with a search for lower electronic states, 3 runs (112 to 117 atoms): 75 to 143 s each on 16 vCPUs (Intel Xeon).", "RPBE single point on a slab in our DFT code, with a search for lower electronic states, 3 runs (112 to 117 atoms): 32 to 74 s each on 16 vCPUs (AMD EPYC, Intel Xeon).", "rev-vdW-DF2 force constants of an adsorbate by finite differences in our DFT code (117 atoms): 2,290 s on 16 vCPUs (Intel Xeon)."]}